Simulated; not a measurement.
{"formula": "Bi3TeCl7", "space_group": "P3m1", "property": "one free layer's structure and bands, and the energy to peel it off the crystal", "method": {"name": "r²SCAN+rVV10, with HSE06 for the gap that is marked so", "program": "dft", "known_error": "In our tests its exfoliation energies lay within the wide scatter of measurements for three crystals and 35% under the one measurement for a fourth, the gaps of 11 monolayers were on average a fifth narrower than tunnelling spectra give on a substrate (which itself narrows them), and the ionisation energies of three dichalcogenides were within 0.15 eV of the usual values on a substrate, so that with the narrow gaps their affinities came out 0.4 to 0.6 eV too large, while wide-gap BN's ionisation energy was 1.5 eV too small. Those tests were all without HSE06."}, "notes": ["A layer's two faces differ, and the crystal's layers all point one way, so the free layer's energy includes that of the field across it, which the crystal lacks.", "The layer is polar, so its ionisation energies and affinities are for its lower face and then its upper one, by the heights in its structure.", "The layer's other figures leave out spin–orbit coupling.", "The shortest contact between the crystal's layers is Te–Cl.", "The layer was relaxed with about 14 Å of vacuum between its images, keeping its symmetry, and wasn't tested for distortions or unstable vibrations. Its cell is converged to about 0.3% by its stress, with any steps made between relaxations in fixed cells.", "The space group and the ground state are the bulk crystal's, as are the sizes of the errors in the later notes, though their warnings about the method hold for the layer too.", "The remaining notes are on the crystal's structure and ground state.", "Without spin–orbit coupling, the gap in r²SCAN+rVV10 of a compound of Pb, Bi or Po can be far wider than the real one, as it is in PbTe and Bi₂Te₃.", "With spin–orbit coupling a gap in r²SCAN+rVV10 is usually too narrow, so it needn't be nearer the real one than the gap without."], "caution": "Some of these results are doubtful; see the notes after them.", "values": {"exfoliation_energy_meV_per_Å2": 9.6, "exfoliation_energy_meV_per_atom": 50, "exfoliation_energy_from_a_better_stacking_meV_per_Å2": 10.7, "layer_band_gap_eV": 2.8, "layer_gap_is_direct": false, "layer_least_direct_gap_eV": 3.04, "layer_valence_top_at": "K", "layer_conduction_bottom_at": "Γ", "layer_band_gap_hse06_eV": 3.21, "layer_band_gap_with_spin_orbit_eV": 1.79, "layer_ionisation_energy_eV": [7.28, 6.88], "layer_electron_affinity_eV": [4.49, 4.08], "layer_step_in_vacuum_level_eV": 0.41, "layer_magnetic_order": "none", "layer_thickness_between_outermost_nuclei_Å": 3.62, "layer_strain_when_freed_percent": 0.5, "layer_spacing_in_the_crystal_Å": 6.24, "shortest_contact_between_layers_Å": 3.68}, "structure": {"free_layer": {"layer_group_in_its_standard_setting": "p3m1", "cell": {"a": 8.174, "b": 8.174, "gamma": 120.0}, "columns": ["element", "x", "y", "height_Å"], "atoms": [["Bi", 0.3284, 0.1642, -0.114], ["Bi", 0.8358, 0.1642, -0.114], ["Bi", 0.8358, 0.6716, -0.114], ["Te", 0.0, 0.0, 1.812], ["Cl", 0.6667, 0.3333, -1.812], ["Cl", 0.159, 0.318, -1.6], ["Cl", 0.159, 0.841, -1.6], ["Cl", 0.682, 0.841, -1.6], ["Cl", 0.5089, 0.0178, 1.347], ["Cl", 0.5089, 0.4911, 1.347], ["Cl", 0.9822, 0.4911, 1.347]], "relaxed_in": "r²SCAN+rVV10"}, "bulk_crystal": {"cell": {"a": 8.133, "c": 6.244}, "sites": [["Bi", "3d", 0.165, 0.835, 0], ["Te", "1a", 0, 0, 0.3044], ["Cl", "1b", "1/3", "2/3", 0.7227], ["Cl", "3d", 0.4912, 0.5088, 0.2367], ["Cl", "3d", 0.8358, 0.1642, 0.7637]], "relaxed_in": "r²SCAN+rVV10", "starting_structure": "a calculated one, made by putting other elements into a structure from the Materials Project or the Crystallography Open Database and relaxing it with the learned potential PET-OMat"}}, "ground_state": {"method": "r²SCAN+rVV10", "program": "dft", "energy_above_hull_meV_per_atom": 47, "magnetic_order": "none"}, "notes_on_the_results": {"notes": ["By an estimate from runs of rigid layers, the crystal would gain 1.2 meV/Å² by sliding its layers to another stacking.", "Where the edges lie is less sure than the gap, since other valleys may come close.", "In HSE06, by the DFT code, at the same positions and without spin–orbit coupling or a dipole correction, the layer's gap is 3.21 eV, indirect by 0.25 eV. The crystal's gap in HSE06 is 3.06 eV.", "In the DFT code's r²SCAN+rVV10, with no dipole correction, the layer's gap is 1.79 eV with spin–orbit coupling and 2.79 eV without."]}, "run_times": {"this_property": ["r²SCAN+rVV10 single point, 11 runs (11 atoms): from 13 s (9 k-points, cell with vacuum) to 30 s (45 k-points) on 4 vCPUs (Intel Xeon), summing to 4.1 min.", "r²SCAN+rVV10 relaxation in a fixed cell, 3 runs (11 atoms, 9 k-points, cell with vacuum): from 33 s to 38 s (both of those: 5 steps) on 4 vCPUs (Intel Xeon), summing to 1.8 min.", "r²SCAN+rVV10 single point with band energies, 6 runs (11 atoms, 9 k-points, cell with vacuum): from 15 s (bands at 21 k-points) to 76 s (bands at 95 k-points) on 16 vCPUs (Intel Xeon), summing to 3.2 min.", "HSE06 single point with band energies (11 atoms, 9 k-points, bands at 3 k-points, cell with vacuum): 35 s on 32 vCPUs (Intel Xeon).", "HSE06 single point with band energies (11 atoms, 36 k-points, bands at 3 k-points): 33 s on 16 vCPUs (Intel Xeon).", "r²SCAN+rVV10+SOC single point with band energies, 2 runs (11 atoms, 9 k-points, cell with vacuum): 30 s (bands at 9 k-points) and 30 s (with a search for the band edges over many further k-points) on 16 vCPUs (Intel Xeon).", "Together these used 2.0 vCPU-hours."]}}